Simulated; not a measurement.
{"material": "amorphous Ge₃₆P₁₃Te₅₁", "family": "selector and phase-change alloys", "design": {"base": "Te", "second": "Ge", "second_percent": 36, "third": "P", "third_percent": 13, "fourth": null, "fourth_percent": 0}, "nominal_atomic_percent": {"Ge": 36.0, "P": 13.0, "Te": 51.0}, "method": "One cell of this glass, which learned potentials quenched from the melt and DFT then relaxed. One cell's values scatter about the glass's. The melts were cooled under a load, which was chosen to bring six trial glasses near their measured densities. So fast a quench leaves more disorder than a real glass has, and the composition may really crystallise or unmix. VASP then calculated the cells in r²SCAN+rVV10 at one k-point, without spin. A cell counts as relaxed if no force is over 0.15 eV/Å. A learned potential proposes how the ions follow a strain or a field, and directions in which it slides are pinned. That can leave one cell's modulus a fifth too high. The moduli are Voigt's averages, an upper bound. Neighbours are counted within 0.4 Å of the sum of their covalent radii but not across four-membered rings, and their means are over the atoms. The mean bond length averages each kind of bond's median. The formation energy is from the elements' crystals and molecules, whose runs had their own cutoff and k-meshes, with no correction. The electrons' responses are plain r²SCAN's. The spectrum is of independent electrons on a finer mesh, with the empty bands raised by HSE06's shift. Tauc's line is fitted where α is 100,000 to 400,000 per cm. The index is at 1550 nm, from that spectrum alone. The index leaves out the defects' absorption, below the Tauc gap or under 0.25 eV in r²SCAN. A nearly gapless cell's index can be a fifth from the others'.", "check_against_measurements": {"summary": "Against measurements on chalcogenide films and glasses, this method's mean error, and its root-mean-square error in a change, were: density 3% low and 4% (32 cases, and 1 with no value); Young's modulus 14% low and 20% (32 cases); index 7% high and 11% (18 cases); dielectric constant κ 4% high and 24% (8 cases, and 2 with no value); Tauc gap 22% low and 29% (27 cases). Over amorphous materials of all sorts, they were 1% high and 2% for 50 bond lengths, and 1% high and 13% for 53 coordination numbers. Between like materials the Tauc gap did no better than predicting no change. There were too few cases to judge dielectric constant κ. No formation energy or thermal conductivity was compared.", "properties": {"density": {"bar": "met", "least_change_taken_as_resolved": "10%"}, "Young's modulus": {"bar": "missed, with an error in a change of 20%, against a bar of 13% and 44% for predicting no change", "least_change_taken_as_resolved": "22%"}, "refractive index": {"bar": "missed, with an error in a change of 11%, against a bar of 3.5% and 22% for predicting no change", "least_change_taken_as_resolved": "13%"}, "mean bond length": {"bar": "missed, with an error in a change of 2.7% among films, against a bar of 2% and 22% for predicting no change", "least_change_taken_as_resolved": "4%"}, "mean coordination number": {"bar": "missed, with an error in a change of 13% (15% among films), against a bar of 10% and 69% for predicting no change", "least_change_taken_as_resolved": "17%"}}, "failed": {"Tauc gap, between like materials": "an error in a change of 29%, against a bar of 9% and 24% for predicting no change"}}, "atoms_in_the_cell": {"Ge": 36, "P": 14, "Te": 52}, "density_g_per_cm3": 5.123, "youngs_modulus_gpa": 23.173, "mean_coordination": 2.922, "mean_bond_length_angstrom": 2.597, "formation_energy_ev_per_atom": 0.074, "refractive_index": 4.316, "tauc_gap_ev": 0.422, "bulk_modulus_gpa": 19.265, "shear_modulus_gpa": 8.916, "hse06_gap_between_levels_at_gamma_ev": 0.267, "failures": ["It gave no response to a field. Its gap in r²SCAN is under 0.25 eV, which is too narrow for a finite field."], "structure_from_the_learned_potential": {"cubic_cell_side_angstrom": 14.536, "positions_angstrom": {"Ge": [[9.264, 4.673, 13.115], [11.279, 10.366, 13.944], [2.575, 1.307, 2.187], [7.809, 14.376, 3.122], [4.017, 7.803, 0.073], [14.142, 0.07, 6.505], [10.033, 6.241, 2.258], [9.02, 4.031, 9.53], [6.359, 9.239, 2.939], [12.395, 1.614, 9.739], [2.451, 3.636, 6.782], [6.843, 7.788, 9.526], [3.878, 8.542, 5.821], [14.292, 6.986, 1.607], [6.381, 2.447, 0.436], [9.202, 2.22, 0.685], [13.548, 4.337, 13.297], [9.619, 11.091, 2.605], [12.579, 9.483, 2.623], [0.312, 14.477, 2.29], [5.309, 9.382, 10.943], [3.554, 1.161, 13.3], [6.191, 5.046, 6.849], [4.314, 12.614, 4.856], [10.776, 14.387, 9.032], [13.929, 3.346, 4.545], [1.321, 9.889, 8.352], [0.257, 0.512, 12.995], [1.851, 6.726, 5.08], [5.975, 5.531, 12.375], [2.854, 9.318, 11.528], [7.626, 12.601, 9.774], [11.437, 0.32, 3.576], [7.989, 11.653, 0.871], [12.216, 10.691, 9.731], [12.163, 6.732, 6.132]], "P": [[2.045, 10.206, 5.112], [0.169, 6.46, 13.936], [0.471, 8.754, 4.664], [0.36, 9.141, 2.492], [5.094, 6.187, 9.982], [3.455, 8.876, 8.183], [1.146, 11.532, 6.647], [5.735, 4.305, 9.061], [3.222, 6.738, 8.813], [11.937, 7.52, 1.519], [11.73, 11.356, 1.56], [13.409, 7.82, 12.856], [11.487, 8.001, 13.969], [7.942, 13.969, 0.777]], "Te": [[1.779, 7.015, 10.857], [9.108, 2.418, 11.853], [4.212, 14.202, 0.758], [5.868, 10.581, 5.276], [8.399, 10.831, 8.017], [5.555, 11.074, 1.245], [9.925, 9.417, 9.801], [8.836, 10.734, 13.168], [7.371, 5.03, 0.352], [13.543, 8.718, 8.622], [9.705, 13.343, 11.155], [6.605, 0.099, 8.575], [1.457, 2.438, 14.386], [2.295, 9.645, 14.032], [11.763, 9.318, 5.104], [2.251, 0.131, 11.343], [5.521, 0.329, 4.34], [11.524, 5.041, 4.164], [2.516, 11.728, 3.171], [12.18, 12.539, 7.841], [1.123, 5.222, 2.923], [8.999, 6.327, 11.171], [9.128, 8.842, 3.894], [3.458, 5.366, 13.651], [6.239, 8.209, 13.221], [5.734, 2.181, 12.367], [12.376, 1.356, 12.352], [4.371, 4.376, 5.137], [9.016, 0.905, 7.39], [5.642, 11.958, 11.342], [6.346, 7.637, 6.854], [4.273, 3.916, 1.397], [11.688, 3.966, 8.948], [0.238, 1.256, 8.911], [10.424, 14.295, 0.583], [0.393, 5.343, 6.923], [12.734, 5.895, 11.245], [1.666, 1.604, 5.278], [1.639, 11.347, 10.461], [13.216, 2.028, 2.108], [3.568, 3.001, 9.072], [13.506, 12.944, 3.935], [11.197, 4.334, 0.329], [8.559, 4.613, 5.813], [9.696, 6.686, 7.334], [12.972, 11.4, 12.194], [4.285, 7.595, 2.667], [9.368, 12.805, 4.562], [0.012, 13.034, 0.081], [3.246, 12.792, 7.266], [8.913, 2.18, 3.386], [12.002, 1.615, 5.99]]}}, "structure_relaxed_by_dft": {"cubic_cell_side_angstrom": 14.641, "positions_angstrom": {"Ge": [[9.284, 4.736, 13.188], [11.394, 10.543, 14.09], [2.499, 1.312, 2.163], [7.79, 14.486, 3.149], [4.082, 7.792, 0.135], [14.115, 14.61, 6.575], [10.172, 6.255, 2.162], [9.037, 4.107, 9.588], [6.468, 9.261, 3.06], [12.415, 1.631, 9.821], [2.553, 3.677, 6.727], [6.891, 7.807, 9.593], [4.008, 8.607, 5.993], [14.397, 7.099, 1.504], [6.474, 2.494, 0.484], [9.292, 2.287, 0.678], [13.689, 4.561, 13.305], [9.661, 11.178, 2.642], [12.664, 9.573, 2.601], [0.2, 14.546, 2.372], [5.332, 9.432, 11.007], [3.491, 1.071, 13.508], [6.414, 4.933, 6.904], [4.354, 12.671, 4.884], [10.719, 14.559, 9.116], [13.995, 3.334, 4.663], [1.416, 9.91, 8.42], [0.192, 0.499, 13.08], [2.091, 6.733, 4.745], [5.97, 5.548, 12.461], [2.898, 9.358, 11.666], [7.633, 12.662, 9.915], [11.455, 0.332, 3.667], [8.057, 11.758, 0.883], [12.448, 10.915, 9.672], [12.389, 6.951, 6.114]], "P": [[2.124, 10.203, 5.126], [0.188, 6.671, 13.932], [0.573, 8.712, 4.609], [0.353, 9.209, 2.483], [5.145, 6.188, 10.017], [3.57, 8.92, 8.338], [1.223, 11.516, 6.684], [5.789, 4.29, 9.139], [3.288, 6.781, 8.88], [12.029, 7.634, 1.41], [11.781, 11.497, 1.62], [13.565, 8.06, 12.853], [11.616, 8.165, 13.982], [7.876, 14.074, 0.791]], "Te": [[1.862, 7.028, 10.956], [9.073, 2.509, 11.869], [4.093, 14.17, 0.854], [5.904, 10.609, 5.39], [8.397, 10.865, 8.15], [5.658, 11.03, 1.309], [10.148, 9.533, 9.777], [8.922, 10.776, 13.307], [7.406, 5.077, 0.384], [13.707, 8.778, 8.578], [9.752, 13.388, 11.232], [6.521, 0.08, 8.82], [1.355, 2.43, 14.481], [2.349, 9.656, 14.177], [11.932, 9.491, 5.107], [2.231, 0.068, 11.485], [5.553, 0.317, 4.479], [11.695, 5.202, 4.156], [2.546, 11.803, 3.187], [12.024, 12.756, 7.679], [0.969, 5.199, 2.734], [8.939, 6.479, 11.299], [9.189, 8.891, 3.873], [3.421, 5.358, 13.846], [6.26, 8.189, 13.297], [5.616, 2.168, 12.57], [12.438, 1.347, 12.441], [4.597, 4.217, 5.167], [8.854, 1.154, 7.692], [5.712, 11.995, 11.545], [6.559, 7.531, 6.857], [4.218, 3.792, 1.463], [11.735, 4.011, 9.045], [0.124, 1.041, 9.02], [10.33, 14.438, 0.464], [0.631, 5.52, 6.811], [12.8, 6.132, 11.308], [1.607, 1.624, 5.321], [1.652, 11.383, 10.533], [13.255, 2.05, 2.259], [3.595, 3.045, 9.052], [13.561, 13.022, 4.052], [11.302, 4.4, 0.265], [8.867, 4.648, 5.868], [9.941, 6.83, 7.361], [13.048, 11.651, 12.371], [4.496, 7.448, 2.703], [9.297, 12.877, 4.602], [14.526, 13.122, 0.084], [3.289, 12.856, 7.287], [8.919, 2.205, 3.407], [12.068, 1.644, 6.051]]}}, "run_times": ["melt and quench on a learned NEP in LAMMPS, and an anneal on PET-MAD-S 1.6, 6 runs (96 to 104 atoms): 1,350 to 1,699 s each on 4 vCPUs (AMD EPYC).", "r²SCAN+rVV10 relaxation in VASP, 6 runs (96 to 104 atoms): 512 to 1,318 s each on 16 vCPUs (AMD EPYC).", "a step, with no result, 4 runs: 105 to 9,577 s each on 16 vCPUs (AMD EPYC, Intel Xeon).", "r²SCAN+rVV10 elastic constants in VASP, 6 runs (96 to 104 atoms): 789 to 1,771 s each on 16 vCPUs (AMD EPYC).", "HSE06 levels in VASP, 4 runs (96 to 104 atoms): 144 to 223 s each on 16 vCPUs (AMD EPYC).", "r²SCAN optical spectrum in VASP, 4 runs (96 to 104 atoms): 559 to 670 s each on 16 vCPUs (AMD EPYC)."]}